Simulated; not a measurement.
{"formula": "MgNbO3F", "space_group": "C2/m", "property": "elastic stiffness", "method": {"name": "r²SCAN, from the stresses under strains of about 1% with the atoms relaxed, at 0 K", "program": "dft", "known_error": "In our tests of r²SCAN on semiconductors and insulators without moments, the bulk modulus was typically 6% from the measured one (167 crystals), and the shear modulus 4%, mostly too high (57)."}, "notes": ["The constants are the independent ones, in Voigt's notation, with x along a and y in the plane of a and b.", "The first three moduli are a polycrystal's, as Hill's means of Reuss's and Voigt's bounds, and they give the sound speeds and the Debye temperature. The hydrostatic bulk modulus is a single crystal's, in the limit of zero pressure. The minimum conductivity is Cahill's estimate of what vibrations alone would carry in the same solid fully disordered, at high temperature, and isn't the crystal's.", "An elastically stable crystal can still have unstable vibrations.", "The remaining notes are on the crystal's structure and ground state.", "In a wide-gap oxide of Ti, V, Nb, Ta, Mo or W, the gap in r²SCAN is typically 0 to 15% below the measured edge of absorption, by our tests."], "values": {"bulk_modulus_GPa": 121, "shear_modulus_GPa": 43.0, "young_modulus_GPa": 115, "poisson_ratio": 0.34, "elastically_stable": true, "elastic_constants_GPa": {"C11": 174, "C12": 88.2, "C13": 62.1, "C22": 239, "C23": 74.5, "C33": 236, "C44": 40.8, "C55": 34.1, "C66": 25.2, "C15": 7.5, "C25": 1.2, "C35": -6.5, "C46": -11.0}, "density_g_per_cm3": 3.87, "hydrostatic_bulk_modulus_GPa": 119, "bulk_modulus_bounds_GPa": [119, 122], "shear_modulus_bounds_GPa": [37.7, 48.3], "universal_anisotropy_index": 1.4, "bulk_over_shear_modulus": 2.8, "young_moduli_along_x_y_z_GPa": [134, 185, 203], "linear_compressibilities_along_x_y_z_per_TPa": [3.85, 1.96, 2.59], "longitudinal_sound_speed_km_per_s": 6.78, "transverse_sound_speed_km_per_s": 3.33, "mean_sound_speed_km_per_s": 3.74, "debye_temperature_K": 472, "minimum_lattice_thermal_conductivity_W_per_m_K": 1.3}, "structure": {"cell": {"a": 12.917, "b": 3.803, "c": 6.692, "beta": 106.01}, "sites": [["Mg", "4i", 0.0975, 0, 0.1972], ["Nb", "4i", 0.1844, 0, 0.7802], ["O", "4i", 0.063, 0, 0.8691], ["O", "4i", 0.1375, 0, 0.5074], ["O", "4i", 0.2661, 0, 0.1528], ["F", "4i", 0.3601, 0, 0.7989]], "relaxed_in": "r²SCAN", "starting_structure": "a calculated one from the Open Quantum Materials Database"}, "ground_state": {"method": "r²SCAN", "program": "dft", "energy_above_hull_meV_per_atom": 49, "magnetic_order": "none"}, "notes_on_the_results": {"notes": ["The remaining notes are on the crystal's structure and ground state.", "The crystal's relaxation began in space group P-1 with 12 atoms in the primitive cell, and ended within 0.03 Å of the higher symmetry of space group C2/m."]}, "run_times": {"this_property": ["r²SCAN relaxation in a fixed cell for the elastic constants, 13 runs (12 atoms, 128 k-points): from 7 s to 17 s (both of those: 5 steps) on 16 vCPUs (AMD EPYC), summing to 2.7 min."]}}